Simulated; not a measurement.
{"formula": "RbCl", "space_group": "Fm-3m", "property": "the gap and the moments in a hybrid functional", "method": {"name": "a hybrid functional, starting from the crystal as relaxed in r²SCAN+rVV10", "program": "dft", "settings": {"hybrid": "B3LYP"}, "run_in": "B3LYP", "as_run": ["The DFT code calculated the crystal as relaxed in r²SCAN+rVV10, with no atom moved, in B3LYP, which has 20% exact exchange at every range, with parameters fitted to molecules."], "in_general": "Bands and any moments are made self-consistent in the hybrid from the ground state's magnetic order, with atoms held and without spin–orbit coupling. The less a crystal screens, the more exact exchange it needs. In our tests against 125 nonmagnetic solids' measured gaps, HSE06 was mostly nearer where PBE0 gave under 5 eV, which averaged 0.5 too wide. PBE0 was nearer above. Beyond 6.5 eV both fell short. The DFT code gives the levels and the moments, and our own scripts find the band edges among them."}, "notes": ["The DFT code calculated the crystal as relaxed in r²SCAN+rVV10, with no atom moved, in B3LYP, which has 20% exact exchange at every range, with parameters fitted to molecules."], "structure": {"cell": {"a": 6.547}, "sites": [["Rb", "4a", 0, 0, 0], ["Cl", "4b", 0.5, 0.5, 0.5]], "relaxed_in": "r²SCAN+rVV10", "starting_structure": "a measured one from the Crystallography Open Database"}, "values": {"band_gap_by_B3LYP_in_eV": 6.62}, "notes_on_the_results": {"notes": ["Band gap (B3LYP): 6.62 eV, direct, at Γ. r²SCAN+rVV10's own gap is 5.53 eV, and direct."]}, "run_times": {"this_calculation": ["B3LYP single point (2 atoms, 4×4×4 k-mesh): 5 s on 16 vCPUs (Intel Xeon)."]}}